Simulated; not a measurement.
{"formula": "Y2Pt3AuGa4", "space_group": "P-4m2", "property": "relaxed structure and formation energy", "method": {"name": "r²SCAN", "program": "dft", "known_error": "On alloys and other crystals with few anions or none in our tests, it missed measured formation enthalpies by 0.05 eV per atom and volumes by 1.5% on average. Its competing phases and elements may have used any of our builds. Put on one zero, their energies agreed within 0.13 meV per atom in nine of ten, but about one magnetic run in fifty ended in another state."}, "notes": ["A learned potential took the relaxation's first steps, and DFT finished it. No distortion of lower symmetry was looked for, except any that an order of spins or orbitals brings, so the crystal may be unstable against one.", "The values with spin–orbit coupling rest on a further run, with no atom moved. All the others leave it out.", "The hull is built from a list of measured and predicted phases of these elements, in the same method. Most of those were relaxed by a learned potential and then loosely by DFT, which in a few left the potential's cell as it was.", "In our tests the cohesive energies of 22 transition metals missed by 0.4 eV per atom on average, and a compound carries its elements' errors in proportion.", "The states at the Fermi level are averaged over about 0.1 eV.", "A label such as Pt1 counts that element's sites, in the structure's order.", "The formation energy is relative to hcp Y (ferromagnetic in r²SCAN, unlike the real metal; the moments lower that metal by about 40 meV per Y atom), fcc Pt, fcc Au and α-Ga.", "Our list of phases has no other structure of this formula, so none was compared."], "structure": {"cell": {"a": 4.226, "c": 10.459}, "sites": [["Y", "2g", 0, 0.5, 0.2583], ["Pt", "1a", 0, 0, 0], ["Pt", "2g", 0, 0.5, 0.6326], ["Au", "1b", 0.5, 0.5, 0], ["Ga", "1c", 0.5, 0.5, 0.5], ["Ga", "1d", 0, 0, 0.5], ["Ga", "2g", 0, 0.5, 0.8637]], "relaxed_in": "r²SCAN", "before_relaxation": {"source": "a calculated one from the Alexandria database", "space_group": "P-4m2", "cell": {"a": 4.203, "c": 10.817}, "sites": [["Y", "2g", 0, 0.5, 0.2575], ["Pt", "1a", 0, 0, 0], ["Pt", "2g", 0, 0.5, 0.6354], ["Au", "1b", 0.5, 0.5, 0], ["Ga", "1c", 0.5, 0.5, 0.5], ["Ga", "1d", 0, 0, 0.5], ["Ga", "2g", 0, 0.5, 0.862]]}}, "values": {"formation_energy_eV_per_atom": -0.944, "energy_above_hull_meV_per_atom": 26, "cohesive_energy_eV_per_atom": 4.95, "band_gap_eV": 0.0, "states_at_fermi_level_per_eV_per_atom": 0.48, "unenhanced_sommerfeld_coefficient_mJ_per_K2_per_mol_of_atoms": 1.12, "density_g_per_cm3": 11.01, "volume_Å3_per_atom": 18.68, "magnetic_order": "none", "formation_energy_with_spin_orbit_eV_per_atom": -0.938, "band_gap_with_spin_orbit_eV": 0.0, "states_at_fermi_level_with_spin_orbit_per_eV_per_atom": 0.5, "dimensions_of_bonding": 3, "is_polar": false, "nearest_neighbours_Å": {"Pt–Ga": 2.42, "Au–Ga": 2.55, "Y–Pt": 3.2}, "neighbours": {"Y": "6 Pt (4 at 3.20 and 2 at 3.43 Å), 8 Ga (4 at 3.25 and 4 at 3.29 Å) and 2 Au at 3.43 Å", "Pt1": "4 Ga at 2.55 Å, 4 Au at 2.99 Å and 4 Y at 3.43 Å [distorted cuboctahedron]", "Pt2": "5 Ga (1 at 2.42 and 4 at 2.53 Å) and 4 Y at 3.20 Å", "Au": "4 Ga at 2.55 Å, 4 Pt at 2.99 Å and 4 Y at 3.43 Å [distorted cuboctahedron]", "Ga1 and Ga2": "4 Pt at 2.53 Å, 4 Ga at 2.99 Å and 4 Y at 3.29 Å [distorted cuboctahedron]", "Ga3": "3 Pt (1 at 2.42 and 2 at 2.55 Å), 2 Au at 2.55 Å and 4 Y at 3.25 Å"}, "lowest_mixture_of_other_formulas": [{"formula": "YPt2Ga4", "space_group": "Pnma", "share_of_atoms": 0.438, "formation_energy_eV_per_atom": -0.869, "structure_is_from": "Alexandria"}, {"formula": "Y4Pt7Ga6", "space_group": "Im-3m", "share_of_atoms": 0.425, "formation_energy_eV_per_atom": -1.127, "structure_is_from": "our own calculations"}, {"formula": "YAu3", "space_group": "Pmmn", "share_of_atoms": 0.1, "formation_energy_eV_per_atom": -0.759, "structure_is_from": "the Materials Project"}, {"formula": "YAu2", "space_group": "I4/mmm", "share_of_atoms": 0.037, "formation_energy_eV_per_atom": -0.919, "structure_is_from": "the Materials Project"}], "energy_above_that_mixture_meV_per_atom": 26}, "notes_on_the_results": {"notes": ["No lower state came from starting with parallel spins."]}, "run_times": {"relaxation_and_ground_state": ["The learned potential PET-MAD, first guess at the structure, which DFT may not use (10 atoms): 12 s on 4 vCPUs (AMD EPYC).", "r²SCAN single point, 5 runs (10 atoms): from 12 s (196 k-points, light settings) to 25 s (486 k-points) on 4 vCPUs (AMD EPYC), summing to 95 s.", "r²SCAN relaxation (10 atoms, 196 k-points, 6 steps): 41 s on 4 vCPUs (AMD EPYC).", "r²SCAN single point with band energies (10 atoms, 256 k-points, bands at 126 k-points): 13 s on 16 vCPUs (AMD EPYC).", "r²SCAN single point with density of states (10 atoms, 147 k-points, 1,176-point k-mesh for the density of states): 32 s on 4 vCPUs (AMD EPYC).", "r²SCAN+SOC single point with density of states (10 atoms, 147 k-points, 1,176-point k-mesh for the density of states): 34 s on 16 vCPUs (AMD EPYC).", "Together these used 25 vCPU-minutes."]}}